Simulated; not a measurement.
{"reaction": "Ta(O)Et3 → Ta(O)Et2 + Et", "what": "Loss of Et from triethyloxotantalum as a radical, in the gas", "ligands": {"Et": "ethyl"}, "about": "Each species is calculated as one uncharged molecule in vacuum, in its lowest form found, whatever its form in a real solid, liquid or vapour. Molecules are chosen to fill series, and some have never been made.", "series": ["Loss of Et from M(O)Et3 as a radical, in the gas", "Loss of X from Ta(O)X3 as a radical, in the gas", "Loss of Et from TaEt3Z (Z doubly bound) as a radical, in the gas"], "method": {"program": "The DFT code, in Gaussian basis sets, with all electrons and scalar relativity (X2C).", "structures": "Shapes, conformers and spins were searched with the learned potential OrbMol-v2. The lowest few of each spin were then relaxed in PBE0-D3(BJ), which also gave the harmonic vibrations. That used x2c-TZVPPall on C and H, and the energies' basis on other atoms.", "energies": "Single points on those structures, each with a search for lower electronic states, in x2c-TZVPPall (quadruple zeta from K on) with added diffuse functions, and with no counterpoise correction. Open shells are unrestricted, and so is a singlet where that lowers it. Each species has the spin that is lowest in ωB97M-V, which is the main method. ωB97M(2) is a double hybrid. Its second-order term can fail badly for a partly filled d shell, above all in the first row.", "CCSD(T)": "On restricted Hartree–Fock orbitals, in x2c-TZVPPall, plus MP2's change on going to x2c-QZVPPall with added diffuse functions. Hf to Hg instead have cc-pwCVTZ-PP and cc-pwCVQZ-PP, with core potentials. The valence is correlated, with any shells just under it, and the rest is frozen. It isn't extrapolated to a complete basis.", "thermal_terms": "An ideal gas at 1 bar, of rigid rotors with PBE0-D3(BJ)'s unscaled harmonic vibrations. The entropy of modes under about 100 cm⁻¹ is damped by Grimme's formula. Only one conformer counts, so entropies and free energies of floppy molecules are rough. All the methods share these terms, and the spin–orbit shift.", "charges_and_bond_orders": "Intrinsic charges and spin populations come from the DFT code's own form of intrinsic atomic orbitals, and bond orders are Wiberg–Mayer indices in similar orbitals.", "spin_orbit_coupling": "Its shift is that of self-consistent two-component PBE0, in a triple-zeta basis with spin–orbit core potentials on heavy atoms. A light degenerate radical has its first-order lowering instead, and a free F, Cl or Br atom has its hydride's shift plus that lowering (an atom's from the DFT code's built-in PBE atom)."}, "check_against_measurements": "On 30 measured transition metals' bond enthalpies (nearly all to F, Cl or methyl, and none of them to Zr or Hf), ωB97M-V is off by a mean of 18 kJ/mol (4.8%), and passes the marks that were set beforehand. Its changes between like molecules are 23% off, and 47 of the 49 clear ones have the right sign. The other methods' mean errors are PBE0-D3(BJ) 3.7%, r²SCAN-D4 6.2%, ωB97M(2) 5.3%, CCSD(T) 3.8% on 25. CCSD(T)'s leaves out 1 case with a free Cu atom or opposed spins, withheld by a rule made after this check showed that such values can be far off.", "check_of_the_search": "Of 139 random reactions that were searched again, with 2.5 times the effort and other random starts, 0 of 263 species and 2 of 32 saddles came out over 4 kJ/mol lower. The largest fall in a barrier was 41 kJ/mol (13%). The reaction enthalpies moved by a mean of 0.1 kJ/mol (0.04%). That leaves out 1 whose repeat hadn't ended.", "products_less_reactants": {"enthalpy_at_298_K_kJ_per_mol": {"ωB97M-V": 310.6, "PBE0-D3(BJ)": 299.3, "r²SCAN-D4": 286.4, "ωB97M(2)": 312.8, "CCSD(T)": 309.3}, "agreement": "The 5 values agree on its sign. They span 26 kJ/mol, or 9% of ωB97M-V's.", "its_parts_kJ_per_mol": {"ωB97M-V electronic energy": 322.5, "spin–orbit shift": 0.6, "PBE0-D3(BJ) zero-point energy": -13.8, "heating to 298 K": 1.3}, "PBE0-D3(BJ)_entropy_at_298_K_J_per_mol_K": 174, "ωB97M-V_Gibbs_energy_at_1_bar_kJ_per_mol": {"298 K": 259, "500 K": 221, "700 K": 184}, "D3(BJ)_dispersion's_part_of_PBE0's_value_kJ_per_mol": 14.0}, "the_broken_bond_in_PBE0-D3(BJ)": {"ligand": "Et", "distances_Å": {"Ta–C": 2.151}, "bond_order": 0.87, "relaxed_force_constant_N_per_m": 218, "ligand's_intrinsic_charge_e": -0.33, "ligand's_Bader_charge_e": -0.48, "electronic_energy_to_part_the_unrelaxed_fragments_kJ_per_mol": 360, "their_relaxation_afterwards_kJ_per_mol": {"the rest": -13, "the ligand": -35}}, "ceilings_on_the_rate": {"method": "A rough ceiling, as no path was searched: the equilibrium constant, times the rate at which the two products would rejoin if every collision of hard spheres 5 Å across did so, and at most kT/h. A barrier to rejoining, a change of spin or the need to line up makes the real rate lower, perhaps by powers of ten. It's the forward rate alone, in the high-pressure limit, so a small molecule at a reactor's pressure can be far slower, and a surface far faster. The rates aren't checked against measurements, and an error of 10 kJ/mol changes one 8-fold at 300 °C. The methods share their entropies, whose error can be tenfold too, and isn't in the spread.", "200 °C": {"log10_of_the_rate_per_s": {"ωB97M-V": -15.1, "PBE0-D3(BJ)": -13.9, "r²SCAN-D4": -12.4, "ωB97M(2)": -15.3, "CCSD(T)": -15.0}, "spread_across_methods_in_powers_of_ten": 2.9, "in_ωB97M-V": {"set_by": "the products' parting", "ΔH_kJ_per_mol": 309, "log10_of_the_prefactor_of_exp(−ΔH/RT)_per_s": 19.1}}, "300 °C": {"log10_of_the_rate_per_s": {"ωB97M-V": -9.1, "PBE0-D3(BJ)": -8.1, "r²SCAN-D4": -6.9, "ωB97M(2)": -9.3, "CCSD(T)": -9.0}, "spread_across_methods_in_powers_of_ten": 2.4, "in_ωB97M-V": {"set_by": "the products' parting", "ΔH_kJ_per_mol": 309, "log10_of_the_prefactor_of_exp(−ΔH/RT)_per_s": 19.0}}, "400 °C": {"log10_of_the_rate_per_s": {"ωB97M-V": -4.9, "PBE0-D3(BJ)": -4.0, "r²SCAN-D4": -3.0, "ωB97M(2)": -5.0, "CCSD(T)": -4.8}, "spread_across_methods_in_powers_of_ten": 2.1, "in_ωB97M-V": {"set_by": "the products' parting", "ΔH_kJ_per_mol": 307, "log10_of_the_prefactor_of_exp(−ΔH/RT)_per_s": 19.0}}}, "species": [{"species": "Ta(O)Et3", "name": "triethyloxotantalum", "formula": "C6H15OTa", "spin": "singlet", "starts_relaxed": {"by the learned potential": 32, "by DFT, until clearly higher": 3}, "in_PBE0-D3(BJ)": {"bonds_to_the_centre": [{"ligand": "O", "count": 1, "distances_Å": {"Ta–O": 1.708}, "bond_order": 2.07, "relaxed_force_constant_N_per_m": 864, "ligand's_intrinsic_charge_e": -0.57}, {"ligand": "Et", "count": 3, "distances_Å": {"Ta–C": 2.144}, "bond_order": 0.87, "relaxed_force_constant_N_per_m": 213, "ligand's_intrinsic_charge_e": -0.33}], "angles_degrees": {"C–Ta–C": [111, 112], "C–Ta–O": [106, 107, 108]}, "centre's_charge_e": {"intrinsic": 1.55, "Bader": 2.42}, "dipole_moment_D": 3.35, "highest_filled_level_eV": -7.45, "orbital_gap_eV": 6.35, "zero_point_energy_kJ_per_mol": 508.9, "entropy_at_298_K_J_per_mol_K": 499, "strongest_harmonic_infrared_bands_[cm⁻¹,km/mol]": [[553, 41], [1014, 125], [3034, 76], [3089, 54], [3095, 49]], "atoms_Å": "Ta 0.000 0.000 0.000; O 1.586 0.261 0.576; C -0.559 -1.459 2.779; C -0.903 -1.452 1.294; H 0.510 -1.613 2.929; H -1.093 -2.242 3.325; H -0.814 -0.507 3.250; H -1.991 -1.347 1.147; H -0.643 -2.419 0.833; C -1.247 -1.170 -2.502; C 0.140 -0.741 -2.014; H -1.653 -1.993 -1.907; H -1.232 -1.512 -3.541; H -1.972 -0.351 -2.456; H 0.858 -1.564 -2.088; H 0.543 0.063 -2.645; C -1.384 2.240 1.547; C -1.005 1.898 0.103; H -2.009 1.467 2.004; H -0.496 2.351 2.172; H -1.947 3.175 1.610; H -0.380 2.687 -0.326; H -1.907 1.835 -0.525"}}, {"species": "Ta(O)Et2", "name": "diethyloxotantalum", "formula": "C4H10OTa", "spin": "doublet", "⟨S²⟩_in_ωB97M-V": 0.753, "starts_relaxed": {"by the learned potential": 32, "by DFT, until clearly higher": 3}, "in_PBE0-D3(BJ)": {"bonds_to_the_centre": [{"ligand": "O", "count": 1, "distances_Å": {"Ta–O": 1.705}, "bond_order": 2.09, "relaxed_force_constant_N_per_m": 867, "ligand's_intrinsic_charge_e": -0.57}, {"ligand": "Et", "count": 2, "distances_Å": {"Ta–C": 2.135}, "bond_order": 0.85, "relaxed_force_constant_N_per_m": 194, "ligand's_intrinsic_charge_e": -0.34}], "angles_degrees": {"C–Ta–C": [119], "C–Ta–O": [109, 110]}, "centre's_charge_e": {"intrinsic": 1.2, "Bader": 1.97}, "centre's_intrinsic_spin_population": 1.0, "dipole_moment_D": 4.03, "highest_filled_level_eV": -5.32, "orbital_gap_eV": 3.53, "zero_point_energy_kJ_per_mol": 339.3, "entropy_at_298_K_J_per_mol_K": 418, "strongest_harmonic_infrared_bands_[cm⁻¹,km/mol]": [[393, 22], [1013, 148], [2453, 26], [3037, 56], [3102, 26]], "atoms_Å": "Ta 0.000 0.000 0.000; O 1.324 -1.052 -0.213; C -1.200 -1.155 -2.779; C -1.295 -0.090 -1.695; H -0.183 -1.234 -3.166; H -1.465 -2.136 -2.381; H -1.865 -0.951 -3.623; H -1.056 0.912 -2.117; H -2.327 0.010 -1.326; C -0.100 0.937 2.368; C -0.827 -0.326 1.950; H -0.741 1.732 2.748; H 0.432 1.462 1.493; H 0.718 0.760 3.064; H -1.913 -0.234 1.997; H -0.509 -1.214 2.487"}}, {"species": "Et", "name": "ethyl radical", "formula": "C2H5", "smiles": "[CH2]C", "spin": "doublet", "⟨S²⟩_in_ωB97M-V": 0.753}], "run_times": ["search over shapes, conformers and spins, with the learned potential OrbMol-v2, 3 runs (7 to 23 atoms): 14 to 131 s each on 4 vCPUs (AMD EPYC, Intel Xeon).", "PBE0-D3(BJ) relaxations and vibrations, in the DFT code, 2 runs (16 to 23 atoms): 739 to 841 s each on 8 vCPUs (AMD EPYC).", "single points in four functionals, with PBE0's charges and bond orders, in the DFT code, 2 runs (16 to 23 atoms): 223 to 374 s each on 8 vCPUs (AMD EPYC, Intel Xeon).", "PBE0-D3(BJ) relaxations and vibrations, in the DFT code (7 atoms): 20 s on 4 vCPUs (AMD EPYC).", "single points in four functionals, with PBE0's charges and bond orders, in the DFT code (7 atoms): 19 s on 4 vCPUs (AMD EPYC).", "PBE0 single points without and with spin–orbit coupling, in the DFT code (23 atoms): 20 s on 8 vCPUs (AMD EPYC).", "CCSD(T) in a triple-zeta basis, and MP2 in a quadruple-zeta one, in the DFT code, 2 runs (16 to 23 atoms): 779 to 852 s each on 32 vCPUs (AMD EPYC).", "PBE0 single points without and with spin–orbit coupling, in the DFT code, 2 runs (7 to 16 atoms): 6 to 123 s each on 4 vCPUs (AMD EPYC).", "CCSD(T) in a triple-zeta basis, and MP2 in a quadruple-zeta one, in the DFT code, in which at least one calculation stopped for want of memory (16 atoms): 170 s on 16 vCPUs (AMD EPYC).", "CCSD(T) in a triple-zeta basis, and MP2 in a quadruple-zeta one, in the DFT code (7 atoms): 9 s on 4 vCPUs (AMD EPYC).", "PBE0-D3(BJ) single points of the two unrelaxed fragments, in the DFT code (16 atoms): 34 s on 8 vCPUs (Intel Xeon)."]}